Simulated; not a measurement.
{"formula": "Au2Zn2Al", "space_group": "Cmc2_1", "property": "plasma frequency and Fermi velocity", "method": {"name": "r²SCAN", "program": "The DFT code and BoltzTraP2 26.3.1", "known_error": "In our tests on 28 metals, its plasma frequencies missed the measured ones by 13% in the median and were mostly too high, most of all in the magnets Fe and FeSn, at 1.7 and 2.6 times the measured."}, "notes": ["BoltzTraP2 interpolated the bands from 564 irreducible k-points. The sums over the Fermi surface are at 300 K, without spin–orbit coupling. The plasma frequency is Drude's, unscreened. All electrons are taken to have one mean free path λ, which isn't calculated. Correlations that make electrons heavier are left out."], "caution": "The crystal's structure or ground state is in some doubt; see the notes after the results.", "structure": {"cell": {"a": 4.306, "b": 13.777, "c": 5.515}, "sites": [["Au", "4a", 0, 0.0471, 0], ["Au", "4a", 0, 0.2716, 0.0356], ["Zn", "4a", 0, 0.3379, 0.5548], ["Zn", "4a", 0, 0.4556, 0.1735], ["Al", "4a", 0, 0.1392, 0.4134]], "relaxed_in": "r²SCAN", "starting_structure": "a calculated one from the Alexandria database"}, "values": {"plasma_frequency_eV": 5.77, "rms_fermi_velocity_1e5_m_per_s": 10.1, "resistivity_times_mean_free_path_1e-16_ohm_m2": 16.3, "lowest_plasma_frequency_eV": 4.12, "highest_plasma_frequency_eV": 7.55, "resistivity_times_mean_free_path_along_best_axis_1e-16_ohm_m2": 10.1, "resistivity_times_mean_free_path_along_worst_axis_1e-16_ohm_m2": 28.2}, "ground_state": {"method": "r²SCAN", "program": "dft", "energy_above_hull_meV_per_atom": 46, "magnetic_order": "none"}, "notes_on_the_results": {"notes": ["The plasma frequency is 7.55 eV along a, 5.08 along c and 4.12 along b, with a root mean square of 5.77. On their own k-mesh, these sums have 0.20 states per eV and atom at the Fermi level.", "The resistivity times λ is 10.1 × 10⁻¹⁶ Ω m² along a, 20.3 along c and 28.2 along b, with a harmonic mean of 16.3.", "The remaining notes are on the crystal's structure and ground state.", "The crystal lies 46 meV per atom above another structure of this formula, one from our own calculations in space group P2_1/m."]}, "run_times": {"this_property": ["r²SCAN single point with band energies, 5 runs (10 atoms, 270 k-points): from 12 s (bands at 99 k-points) to 28 s (bands at 320 k-points) on 16 vCPUs (AMD EPYC), summing to 1.7 min.", "BoltzTraP2, band interpolation and Boltzmann transport, 3 runs (10 atoms, 7 bands): from 15 s (99 irreducible k-points) to 21 s (564 irreducible k-points) on 4 vCPUs (AMD EPYC), summing to 53 s.", "Together these used 31 vCPU-minutes."]}}